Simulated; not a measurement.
{"formula": "NaTl2RhF6", "space_group": "Fm-3m", "property": "band gap", "method": {"name": "HSE06, without phonons or spin–orbit coupling, but for the values that name the coupling", "program": "dft"}, "notes": ["If this gap lies between the filled and the empty d levels of Rh, excitations within that shell can absorb light far below it.", "The change that spin–orbit coupling makes to the gap is from HSE06 made self-consistent with it.", "In our tests on five halides of Tl or Pb, HSE06's gap with the coupling was 0.4 to 1.0 eV narrower than the measured one."], "values": {"band_gap_eV": 3.99, "gap_type": "direct", "valence_top_at": "X", "conduction_bottom_at": "X", "least_direct_gap_eV": 3.99, "band_gap_with_spin_orbit_eV": 3.9, "least_direct_gap_with_spin_orbit_eV": 3.9}, "structure": {"cell": {"a": 8.484}, "sites": [["Na", "4a", 0, 0, 0], ["Tl", "8c", 0.25, 0.25, 0.25], ["Rh", "4b", 0.5, 0.5, 0.5], ["F", "24e", 0.2657, 0, 0]], "relaxed_in": "r²SCAN", "starting_structure": "a measured one from the Crystallography Open Database"}, "ground_state": {"method": "r²SCAN", "program": "dft", "energy_above_hull_meV_per_atom": 0, "band_gap_eV": 2.39, "band_gap_with_spin_orbit_eV": 2.24, "magnetic_order": "none"}, "notes_on_the_results": {"on_the_method": {"known_error": "In our tests on 13 compounds of Ru, Rh or Os without moments, to which it gave under 2.3 eV, HSE06's gap was always wider than the measured one, by 0.35 eV on average."}}, "run_times": {"this_property": ["HSE06 single point with band energies, 2 runs (10 atoms, bands at 1 k-point): 9 s (3×3×3 k-mesh) and 13 s (4×4×4 k-mesh) on 16 vCPUs (AMD EPYC).", "HSE06+SOC single point with band energies (10 atoms, 3×3×3 k-mesh, bands at 1 k-point): 45 s on 16 vCPUs (AMD EPYC).", "Together these used 18 vCPU-minutes."]}}